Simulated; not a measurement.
{"molecule": "ZrCl2I", "what": "How dichloroiodozirconium ionises, takes up an electron and breaks into ions, in the gas", "formula": "Cl2IZr", "about": "Each species is calculated as one molecule in vacuum, in its lowest form found. Molecules are chosen to fill series, and some have never been made.", "series": ["The ions of MCl2I, in the gas", "The ions of ZrCl2X, in the gas", "The ions of ZrClₙI, in the gas", "The ions of ZrCl₃₋ₙIₙ, in the gas", "Ions by the loss of Cl from MCl2I, in the gas", "Ions by the loss of Cl from ZrCl2X, in the gas", "Ions by the loss of Cl from ZrClₙI, in the gas", "Ions by the loss of I from MCl2I, in the gas", "Ions by the loss of X from ZrCl2X, in the gas", "Ions by the loss of I from ZrClₙI, in the gas"], "method": {"program": "PySCF 2.15.1, with density fitting. Our own code converges most of its orbitals, by direct minimisation, moves the atoms, and does some of its sums in a faster order.", "structures": "Relaxed in ωB97X-D3(BJ) and def2-TZVP (def2-SVP on C and H past 12 atoms), with core potentials beyond Kr, and with diffuse s and p functions for an anion. Differences of its forces gave the harmonic vibrations. Hirshfeld's charges and spins rest on spherical, spin-restricted Hartree–Fock atoms in their ground configurations, with fractional fillings.", "search": "A neutral's shapes, conformers and spins were searched with the learned potential OrbMol-v2, and then with DFT. Each ion was relaxed in its likely spins, first in def2-SVP, from the neutral's structure, from forms that the potential proposed and, with up to 8 atoms, from stretched and bent ones. It's the lowest form that any start reached, even if its bonds changed. Other isomers weren't searched for, and may lie lower.", "energies": "Differences of single points on those structures, with all electrons and scalar relativity (X2C), in x2c-TZVPPall with diffuse s, p and d functions (on H, x2c-TZVPall with a diffuse s). Each electronic state is the lowest found in ωB97X-D3(BJ), and the other methods start from it. Open shells are unrestricted, and so is a singlet where that was found to lower it. The main method is ωB97M-V, whose VV10 term is added after convergence, and B2GP-PLYP is a double hybrid. Each species has the spin that is lowest in ωB97M-V, unless all three other functionals put another lower. PBE0, and r²SCAN more so, tend to spread a hole or an extra electron too widely, which makes such ions too stable. An anion counts only if it holds its electron, in ωB97M-V and at its own structure, since the energy of one that doesn't depends on the basis.", "CCSD(T)": "On BHandHLYP's determinant of the same state, in x2c-QZVPPall with diffuse s to f functions (on H, x2c-TZVPPall with diffuse s and p). The empty orbitals are cut to the natural ones with fillings over about 10⁻⁴, and MP2 adds the rest. The valence is correlated, with the outer core of groups 1 to 12 and the filled d shell of groups 13 and 14. It isn't extrapolated to a complete basis.", "shared_terms": "Every method's value includes the same spin–orbit shift, from two-component X2C with Boettger's screening, in a split-valence basis, with 30% exact and 70% non-collinear Slater exchange, whose spin part is scaled where a transition metal's spin would otherwise change. In tests that scaling itself lowered a state by up to 0.14 eV (2% of an ionisation energy), and which states had it isn't recorded. The shift can also miss much of a degenerate level's lowering, which matters most in small radicals of heavy metals. Adiabatic values and thresholds are for 0 K, with the same unscaled zero-point energies. Vertical ones have none. An affinity is positive where the anion lies below the neutral.", "neutrals_whose_search_was_refined_in_PBE0-D3(BJ)_in_dft": ["ZrCl2I", "ZrCl2"]}, "checks_against_measurements": ["On 24 measured vertical ionisation energies of transition metals' compounds (d⁰ and d¹⁰ halides and oxides, metallocenes and two carbonyls), ωB97M-V is off by a mean of 0.22 eV (2.3%), which passes the limit of 5% that was set beforehand, as do its trends. Its mean signed error is -0.7%, and its largest is 0.64 eV. Its differences between related molecules are 32% off, and 27 of the 30 that are clearly not zero have the right sign. The other methods' mean errors are PBE0-D3(BJ) 3.5% on 24, r²SCAN-D4 4.2% on 24, B2GP-PLYP-D3(BJ) 4.2% on 24, CCSD(T) 1.6% on 16.", "On 23 measured adiabatic ionisation energies of transition metals' compounds (small oxides, carbonyls, Cp compounds and three monofluorides), ωB97M-V is off by a mean of 0.22 eV (2.9%), which passes the limit of 5% that was set beforehand, as do its trends. It had no case like this one, so this counts as unchecked.", "On 36 measured adiabatic electron affinities of transition metals' compounds (mostly oxides and carbonyls, with only two halides), ωB97M-V is off by a mean of 0.20 eV (9.8%), which passes the limit of 12% that was set beforehand, as do its trends. It had no case like this one, so this counts as unchecked.", "On 14 measured vertical detachment energies (two thirds of them of metal halides' closed-shell anions), ωB97M-V is off by a mean of 0.13 eV (2.7%), but that is too few to judge. It gave no value for 1 more. Its mean signed error is -2.0%, and its largest is 0.22 eV. Its differences between related molecules are 17% off, and 5 of the 5 that are clearly not zero have the right sign. The other methods' mean errors are PBE0-D3(BJ) 11.1% on 14, r²SCAN-D4 15.0% on 14, B2GP-PLYP-D3(BJ) 5.4% on 14, CCSD(T) 1.2% on 14.", "On 16 measured thresholds of dissociative ionisation (of halomethanes, three hydrides and three carbonyls), ωB97M-V is off by a mean of 0.25 eV (2.1%), which passes the limit of 3% that was set beforehand, as do its trends. It had no case like this one, so this counts as unchecked.", "Vertical affinities and the other thresholds have no check of their own."], "check_of_the_search": "120 of these molecules, of up to 25 atoms, were drawn at random and calculated again from other starts, with twice the search. Of 63 main-group ones, 59 kept their ionisation energies and adiabatic affinity within 0.05 eV (about 0.5% of an ionisation energy), and in 1 a value changed by over 0.2 eV or only one search found the ion. Of 57 with a transition metal, 54 kept their ionisation energies and adiabatic affinity within 0.05 eV (about 0.5% of an ionisation energy), and in none a value changed by over 0.2 eV or only one search found the ion.", "check_in_a_second_code": "Psi4 1.11 repeated ωB97M-V's single points for 56 small molecules drawn at random, from its own first guess and with no search for the electronic state. Of 99 adiabatic ionisation energies and affinities, 88 agree within 0.02 eV (about 0.2% of an ionisation energy, or 1% of an affinity), and 9 differ by over 0.1 eV. In 8 of those Psi4's total energies are the higher, as they would be if it stopped in a higher state. The median difference is 0.3 meV. ", "doubts": ["ωB97X-D3(BJ)'s bonds from iodine to heavy atoms are often 1 to 2% shorter than PBE0-D3(BJ)'s, and probably too short and stiff. We estimate that this lowers every method's vertical affinity and detachment energy by about 0.05 eV for each iodine, and by up to 0.3 eV (10 to 17%) in SnI4.", "Some of these results are doubtful; see the notes after them."], "ionisation": {"vertical_ionisation_energy": {"eV": {"ωB97M-V": 7.92, "PBE0-D3(BJ)": 7.83, "r²SCAN-D4": 7.77, "B2GP-PLYP-D3(BJ)": 7.77, "CCSD(T)": 7.82}, "agreement": "They agree on its sign, and span 0.15 eV (2% of ωB97M-V's).", "of_which_eV": {"spin–orbit": -0.02}}, "adiabatic_ionisation_energy": {"eV": {"ωB97M-V": 7.77, "PBE0-D3(BJ)": 7.64, "r²SCAN-D4": 7.61, "B2GP-PLYP-D3(BJ)": 7.61, "CCSD(T)": 7.7}, "agreement": "They agree on its sign, and span 0.16 eV (2% of ωB97M-V's).", "of_which_eV": {"zero-point": 0.02, "spin–orbit": -0.01}}, "the_ion's_relaxation_from_the_neutral's_structure_in_ωB97M-V_eV": -0.17, "the_orbital_that_is_emptied_in_ωB97M-V": {"percent_on": {"Zr 4d": 73, "Zr 5s": 21, "beyond the free atoms' filled and partly filled shells": 5}, "rms_radius_Å": 1.5, "without_that_electron_it_is_a": "singlet"}}, "attachment": {"vertical_electron_affinity": {"eV": {"ωB97M-V": 1.38, "PBE0-D3(BJ)": 1.27, "r²SCAN-D4": 1.25, "B2GP-PLYP-D3(BJ)": 1.25, "CCSD(T)": 1.36}, "agreement": "They agree on its sign, and span 0.13 eV (9% of ωB97M-V's).", "of_which_eV": {"spin–orbit": 0.0}}, "adiabatic_electron_affinity": {"eV": {"ωB97M-V": 1.6, "PBE0-D3(BJ)": 1.57, "r²SCAN-D4": 1.54, "B2GP-PLYP-D3(BJ)": 1.46, "CCSD(T)": 1.52}, "agreement": "They agree on its sign, and span 0.14 eV (9% of ωB97M-V's).", "of_which_eV": {"zero-point": 0.02, "spin–orbit": -0.01}}, "anion's_vertical_detachment_energy": {"eV": {"ωB97M-V": 1.8, "PBE0-D3(BJ)": 1.8, "r²SCAN-D4": 1.73, "B2GP-PLYP-D3(BJ)": 1.67, "CCSD(T)": 1.72}, "agreement": "They agree on its sign, and span 0.13 eV (7% of ωB97M-V's).", "of_which_eV": {"spin–orbit": -0.01}}, "the_ion's_relaxation_from_the_neutral's_structure_in_ωB97M-V_eV": -0.22, "the_extra_electron's_orbital_in_the_relaxed_anion_in_ωB97M-V": {"percent_on": {"Zr 4d": 82, "I 5p": 9, "beyond the free atoms' filled and partly filled shells": 6}, "rms_radius_Å": 1.6, "without_that_electron_it_is_a": "doublet"}}, "breaking": {"a_threshold_is": "The least energy that an electron has to bring, for two parts at rest in their lowest forms. An ion can appear later than that, since no barrier or rate of breaking is calculated, and attachment happens only at the molecule's resonances, which aren't calculated either. A negative threshold means that the step gives out energy. To break a bond into neutrals or an ion pair, an electron usually has to excite the molecule first, which can take several eV more than the energy given. Only the breaks that are listed were calculated, and another, such as one within a ligand or the loss of H2 or HX, may need less.", "breaks": [{"parts": [{"species": "ZrClI", "name": "chloroiodozirconium", "spins": {"ZrClI": "triplet", "ZrClI⁺": "doublet", "ZrClI⁻": "doublet"}, "in_ωB97M-V_eV": {"adiabatic ionisation energy": 7.12, "adiabatic electron affinity": 1.66}}, {"species": "Cl", "name": "chlorine atom", "spins": {"Cl": "doublet", "Cl⁺": "triplet", "Cl⁻": "singlet"}, "in_ωB97M-V_eV": {"adiabatic ionisation energy": 12.99, "adiabatic electron affinity": 3.59}}], "thresholds": [{"bond dissociation energy at 0 K": "ZrCl2I → ZrClI + Cl", "eV": {"ωB97M-V": 5.23, "PBE0-D3(BJ)": 5.18, "r²SCAN-D4": 5.26, "B2GP-PLYP-D3(BJ)": 5.26, "CCSD(T)": 5.25}, "agreement": "They agree on its sign, and span 0.08 eV (2% of ωB97M-V's).", "of_which_eV": {"zero-point": -0.04, "spin–orbit": -0.05}}, {"dissociative ionisation": "e⁻ + ZrCl2I → ZrClI⁺ + Cl + 2 e⁻", "eV": {"ωB97M-V": 12.35, "PBE0-D3(BJ)": 12.27, "r²SCAN-D4": 12.32, "B2GP-PLYP-D3(BJ)": 12.33, "CCSD(T)": 12.36}, "agreement": "They agree on its sign, and span 0.09 eV (1% of ωB97M-V's).", "of_which_eV": {"zero-point": -0.03, "spin–orbit": -0.05}, "dissociation_energy_of_ZrCl2I⁺_into_these_in_ωB97M-V_eV": 4.59}, {"dissociative ionisation": "e⁻ + ZrCl2I → ZrClI + Cl⁺ + 2 e⁻", "eV": {"ωB97M-V": 18.22, "PBE0-D3(BJ)": 18.16, "r²SCAN-D4": 18.29, "B2GP-PLYP-D3(BJ)": 18.15, "CCSD(T)": 18.15}, "agreement": "They agree on its sign, and span 0.14 eV (1% of ωB97M-V's).", "of_which_eV": {"zero-point": -0.04, "spin–orbit": -0.02}, "dissociation_energy_of_ZrCl2I⁺_into_these_in_ωB97M-V_eV": 10.45}, {"dissociative attachment": "e⁻ + ZrCl2I → ZrClI⁻ + Cl", "eV": {"ωB97M-V": 3.58, "PBE0-D3(BJ)": 3.84, "r²SCAN-D4": 3.84, "B2GP-PLYP-D3(BJ)": 3.73, "CCSD(T)": 3.59}, "agreement": "They agree on its sign, and span 0.26 eV (7% of ωB97M-V's).", "of_which_eV": {"zero-point": -0.04, "spin–orbit": -0.07}, "dissociation_energy_of_ZrCl2I⁻_into_these_in_ωB97M-V_eV": 5.18}, {"dissociative attachment": "e⁻ + ZrCl2I → ZrClI + Cl⁻", "eV": {"ωB97M-V": 1.65, "PBE0-D3(BJ)": 1.67, "r²SCAN-D4": 1.69, "B2GP-PLYP-D3(BJ)": 1.75, "CCSD(T)": 1.73}, "agreement": "They agree on its sign, and span 0.10 eV (6% of ωB97M-V's).", "of_which_eV": {"zero-point": -0.04, "spin–orbit": -0.01}, "dissociation_energy_of_ZrCl2I⁻_into_these_in_ωB97M-V_eV": 3.25}, {"ion pair": "e⁻ + ZrCl2I → ZrClI⁺ + Cl⁻ + e⁻", "eV": {"ωB97M-V": 8.77, "PBE0-D3(BJ)": 8.75, "r²SCAN-D4": 8.75, "B2GP-PLYP-D3(BJ)": 8.82, "CCSD(T)": 8.84}, "agreement": "They agree on its sign, and span 0.09 eV (1% of ωB97M-V's).", "of_which_eV": {"zero-point": -0.03, "spin–orbit": -0.01}}]}, {"parts": [{"species": "ZrCl2", "name": "zirconium dichloride", "spins": {"ZrCl2": "triplet", "ZrCl2⁺": "doublet", "ZrCl2⁻": "doublet"}, "in_ωB97M-V_eV": {"adiabatic ionisation energy": 7.2, "adiabatic electron affinity": 1.56}}, {"species": "I", "name": "iodine atom", "spins": {"I": "doublet", "I⁺": "triplet", "I⁻": "singlet"}, "in_ωB97M-V_eV": {"adiabatic ionisation energy": 10.32, "adiabatic electron affinity": 2.92}}], "thresholds": [{"bond dissociation energy at 0 K": "ZrCl2I → ZrCl2 + I", "eV": {"ωB97M-V": 3.68, "PBE0-D3(BJ)": 3.77, "r²SCAN-D4": 3.8, "B2GP-PLYP-D3(BJ)": 3.9, "CCSD(T)": 3.77}, "agreement": "They agree on its sign, and span 0.22 eV (6% of ωB97M-V's).", "of_which_eV": {"zero-point": -0.03, "spin–orbit": -0.29}}, {"dissociative ionisation": "e⁻ + ZrCl2I → ZrCl2⁺ + I + 2 e⁻", "eV": {"ωB97M-V": 10.89, "PBE0-D3(BJ)": 11.0, "r²SCAN-D4": 11.0, "B2GP-PLYP-D3(BJ)": 11.14, "CCSD(T)": 11.03}, "agreement": "They agree on its sign, and span 0.25 eV (2% of ωB97M-V's).", "of_which_eV": {"zero-point": -0.01, "spin–orbit": -0.29}, "dissociation_energy_of_ZrCl2I⁺_into_these_in_ωB97M-V_eV": 3.12}, {"dissociative ionisation": "e⁻ + ZrCl2I → ZrCl2 + I⁺ + 2 e⁻", "eV": {"ωB97M-V": 14.01, "PBE0-D3(BJ)": 14.13, "r²SCAN-D4": 14.18, "B2GP-PLYP-D3(BJ)": 14.17, "CCSD(T)": 14.02}, "agreement": "They agree on its sign, and span 0.17 eV (1% of ωB97M-V's).", "of_which_eV": {"zero-point": -0.03, "spin–orbit": -0.5}, "dissociation_energy_of_ZrCl2I⁺_into_these_in_ωB97M-V_eV": 6.24}, {"dissociative attachment": "e⁻ + ZrCl2I → ZrCl2⁻ + I", "eV": {"ωB97M-V": 2.13, "PBE0-D3(BJ)": 2.5, "r²SCAN-D4": 2.47, "B2GP-PLYP-D3(BJ)": 2.43, "CCSD(T)": 2.19}, "agreement": "They agree on its sign, and span 0.37 eV (17% of ωB97M-V's).", "of_which_eV": {"zero-point": -0.03, "spin–orbit": -0.32}, "dissociation_energy_of_ZrCl2I⁻_into_these_in_ωB97M-V_eV": 3.73}, {"dissociative attachment": "e⁻ + ZrCl2I → ZrCl2 + I⁻", "eV": {"ωB97M-V": 0.76, "PBE0-D3(BJ)": 0.8, "r²SCAN-D4": 0.8, "B2GP-PLYP-D3(BJ)": 0.99, "CCSD(T)": 0.83}, "agreement": "They agree on its sign, and span 0.23 eV (30% of ωB97M-V's).", "of_which_eV": {"zero-point": -0.03, "spin–orbit": 0.01}, "dissociation_energy_of_ZrCl2I⁻_into_these_in_ωB97M-V_eV": 2.36}, {"ion pair": "e⁻ + ZrCl2I → ZrCl2⁺ + I⁻ + e⁻", "eV": {"ωB97M-V": 7.96, "PBE0-D3(BJ)": 8.03, "r²SCAN-D4": 8.0, "B2GP-PLYP-D3(BJ)": 8.22, "CCSD(T)": 8.09}, "agreement": "They agree on its sign, and span 0.26 eV (3% of ωB97M-V's).", "of_which_eV": {"zero-point": -0.01, "spin–orbit": 0.02}}]}], "notes": ["In ωB97M-V the lowest dissociative ionisation here is e⁻ + ZrCl2I → ZrCl2⁺ + I + 2 e⁻, at 10.89 eV. It's the lowest in the other methods too.", "In ωB97M-V the lowest dissociative attachment here is e⁻ + ZrCl2I → ZrCl2 + I⁻, at 0.76 eV. It's the lowest in the other methods too."]}, "structures": [{"species": "ZrCl2I", "spin": "doublet", "⟨S²⟩_in_ωB97M-V": 0.75, "in_ωB97X-D3(BJ)": {"parts": [{"part": "Zr", "count": 1, "Hirshfeld_charge_e": 0.5, "Hirshfeld_spin": 0.96}, {"part": "Cl", "count": 2, "distances_Å": {"Zr–Cl": 2.326}, "Hirshfeld_charge_e": -0.19, "Hirshfeld_spin": 0.01}, {"part": "I", "count": 1, "distances_Å": {"Zr–I": 2.659}, "Hirshfeld_charge_e": -0.12, "Hirshfeld_spin": 0.01}], "angles_degrees": {"Cl–Zr–Cl": [120], "Cl–Zr–I": [120]}, "zero_point_energy_eV": 0.079, "harmonic_wavenumbers_cm⁻¹": "51 65 82 244 401 433", "atoms_Å": "Zr 0.000 0.000 0.000; Cl 1.088 -1.480 -1.427; Cl 0.059 2.288 -0.414; I -1.319 -0.932 2.112"}}, {"species": "ZrCl2I⁺", "spin": "singlet", "spins_relaxed": ["singlet", "triplet"], "starts_relaxed": {"by the learned potential": 24, "by DFT": 9}, "in_ωB97X-D3(BJ)": {"parts": [{"part": "Zr", "count": 1, "Hirshfeld_charge_e": 0.93}, {"part": "Cl", "count": 2, "distances_Å": {"Zr–Cl": 2.252}, "Hirshfeld_charge_e": -0.03}, {"part": "I", "count": 1, "distances_Å": {"Zr–I": 2.572}, "Hirshfeld_charge_e": 0.13}], "angles_degrees": {"Cl–Zr–Cl": [111], "Cl–Zr–I": [110]}, "zero_point_energy_eV": 0.094, "harmonic_wavenumbers_cm⁻¹": "75 87 105 298 467 488", "atoms_Å": "Zr 0.000 0.000 0.000; Cl 0.442 -1.405 -1.704; Cl -0.582 2.036 -0.766; I -1.887 -0.964 1.458"}}, {"species": "ZrCl2I⁻", "spin": "triplet", "⟨S²⟩_in_ωB97M-V": 2.0, "spins_relaxed": ["singlet", "triplet"], "electronic_energies_of_other_low_spins_over_this_one_eV": {"singlet": {"ωB97M-V": 0.06, "PBE0-D3(BJ)": 0.14, "r²SCAN-D4": 0.1, "B2GP-PLYP-D3(BJ)": 0.07, "note": "This is a mixture of spins (⟨S²⟩ is 0.54 in ωB97M-V), so the pure singlet's gap may differ much."}}, "starts_relaxed": {"by the learned potential": 40, "by DFT": 16}, "in_ωB97X-D3(BJ)": {"parts": [{"part": "Zr", "count": 1, "Hirshfeld_charge_e": 0.1, "Hirshfeld_spin": 1.8}, {"part": "Cl", "count": 2, "distances_Å": {"Zr–Cl": 2.429}, "Hirshfeld_charge_e": -0.35, "Hirshfeld_spin": 0.04}, {"part": "I", "count": 1, "distances_Å": {"Zr–I": 2.797}, "Hirshfeld_charge_e": -0.4, "Hirshfeld_spin": 0.11}], "angles_degrees": {"Cl–Zr–Cl": [132], "Cl–Zr–I": [114]}, "zero_point_energy_eV": 0.062, "harmonic_wavenumbers_cm⁻¹": "40 56 67 192 313 337", "atoms_Å": "Zr 0.000 0.000 0.000; Cl 1.476 -1.275 -1.448; Cl 0.449 1.443 1.902; I -2.716 -0.300 -0.598"}}], "notes_on_the_results": {"doubts": ["The spin–orbit shift, which is only rough for a transition metal's ions, is 0.50 eV for e⁻ + ZrCl2I → ZrCl2 + I⁺ + 2 e⁻ (and over 0.3 eV for 1 more threshold).", "The singlet of ZrCl2I⁻ lies too close to its triplet to be sure of its spin.", "The methods disagree on the spin of ZrClI⁻: the quartet is lower in PBE0-D3(BJ) and r²SCAN-D4, by up to 0.09 eV. The relaxed ZrClI⁻ is taken as the doublet in every method.", "In ωB97M-V, ZrCl2I⁻ at the neutral's structure is a mixture of spins (⟨S²⟩ is 0.25, against 0.00 for a pure singlet), and no energy is corrected for that."]}, "run_times": ["ωB97X-D3(BJ) relaxations of a neutral species, with its vibrations, and its single points in four functionals and with spin–orbit coupling, and its ions at that structure, its Hartree–Fock orbitals and its dipole in small fields, in PySCF (4 atoms): 682 s on 8 vCPUs (AMD EPYC).", "CCSD(T) in a quadruple-zeta basis, in PySCF, 6 runs (4 atoms): 113 to 1,045 s each on 16 vCPUs (AMD EPYC).", "search over the ions' shapes, conformers and spins, with the learned potential OrbMol-v2, 3 runs (3 to 4 atoms): 17 to 25 s each on 4 vCPUs (AMD EPYC).", "ωB97X-D3(BJ) relaxations of a cation, with its vibrations, and its single points in four functionals and with spin–orbit coupling, in PySCF (4 atoms): 528 s on 8 vCPUs (AMD EPYC).", "ωB97X-D3(BJ) relaxations of an anion, with its vibrations, and its single points in four functionals and with spin–orbit coupling, in PySCF (4 atoms): 663 s on 8 vCPUs (AMD EPYC).", "search over shapes, conformers and spins, with the learned potential OrbMol-v2 (3 atoms): 8 s on 4 vCPUs (Intel Xeon).", "ωB97X-D3(BJ) relaxations of a neutral species, with its vibrations, and its single points in four functionals and with spin–orbit coupling, and its ions at that structure, its Hartree–Fock orbitals and its dipole in small fields, in PySCF, 4 runs (1 to 3 atoms): 20 to 1,042 s each on 4 vCPUs (AMD EPYC).", "CCSD(T) in a quadruple-zeta basis, in PySCF, 6 runs (3 atoms): 108 to 997 s each on 8 vCPUs (AMD EPYC).", "ωB97X-D3(BJ) relaxations of a cation, with its vibrations, and its single points in four functionals and with spin–orbit coupling, in PySCF, 4 runs (1 to 3 atoms): 14 to 322 s each on 4 vCPUs (AMD EPYC).", "ωB97X-D3(BJ) relaxations of an anion, with its vibrations, and its single points in four functionals and with spin–orbit coupling, in PySCF, 4 runs (1 to 3 atoms): 13 to 734 s each on 4 vCPUs (AMD EPYC, Intel Xeon).", "CCSD(T) in a quadruple-zeta basis, in PySCF, 6 runs (1 atoms): 6 to 45 s each on 4 vCPUs (AMD EPYC).", "a repeat of two charges' ωB97M-V single points, for the orbital between them, in PySCF (4 atoms): 107 s on 8 vCPUs (AMD EPYC)."]}